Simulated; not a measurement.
{"material": "Rh on H-terminated diamond(001)", "family": "contacts to diamond", "design": {"semiconductor": "diamond", "face": "(001)", "contact": "Rh", "termination": "H"}, "name": "Rh on H-terminated diamond(001)", "semiconductor": "diamond", "semiconductor_face": "(001)", "contact": "Rh", "contact_structure": "fcc", "contact_space_group": "Fm-3m", "spin": "none, so any magnetic order is left out", "terminating_element": "H", "segregated_element": null, "method": "Periodic cells of alternating semiconductor and contact, each with two interfaces and its own orientation of the contact, which takes the strain. The learned potential PET-MAD chose each cell's endings and arrangement. Our DFT code then relaxed all but the semiconductor's middle in r²SCAN (PAW, 480 eV). A barrier joins r²SCAN's Fermi level to the bulk's HSE06 band edges through the electrostatic potential in that middle, with spin–orbit coupling in the valence edge. It and the interface energy are means of the cell's two interfaces. The interface energy is against the bulk semiconductor and the strained contact, whose strain energy is the learned potential's, at the chemical potentials given, which are in the middle of any range that is left free, and against the pure element for any added atoms. That with no reservoir has each cell at the potentials that favour it least, of those that the two crystals allow. A relaxation has settled once its forces are under 0.12 eV/Å and the next step promises under 0.03 eV, or once they are under 0.35 eV/Å and two steps have gained under 0.03 eV.", "check_against_measurements": {"summary": "This method failed its comparison with measurements on such contacts. Against published hole barriers of 38 contacts on bare or terminated diamond, it was 0.62 eV off (root mean square), and 0.31 eV too high on average. The difference between two contacts or terminations was 0.66 eV off, which ties with the 0.67 eV of predicting none. Compounds and interface energies are unchecked. That comparison came before terminated faces were made to keep their order, and a rerun of most of those cases was no better. The calculated gap is 5.30 eV, against a measured 5.47 (as quoted by Baumann and Nemanich, Journal of Applied Physics 83, 2072, 1998). So these values are this method's, and aren't known to be a real contact's.", "properties": {}}, "notes": ["with one cell, the barrier is that of the arrangement found, and another search could give a different one", "every interface is clean and at 0 K; the search lets the outer 3 to 4 Å of each crystal mix, which for a reactive metal can take up most or all of the contact, as that may be only 11 Å thick", "the search is short and can miss the lowest arrangement, and the barriers have no image lowering or band bending", "the k-mesh is shifted to leave out the zone's centre, so states at a band's very edge aren't sampled; a negative barrier means that the Fermi level lies in the band, and its size is rough", "VASP supplied the band edges' small steps from the k-mesh to the true extrema, and the spin–orbit shift", "each face has one terminating atom for each of its outer atoms, and the search favoured arrangements that keep that layer on it under the contact"], "electron_barrier_eV": 4.69, "hole_barrier_eV": 0.61, "hse06_band_gap_eV": 5.3, "interface_energy_J_per_m2": 2.59, "interface_energy_with_no_reservoir_J_per_m2": 2.59, "values_are": "means over the cells", "cells_without_a_result": 0, "barrier_standard_error_eV": 0.14, "barrier_standard_error_is": "from the 0.14 eV by which such a contact's cells usually scatter", "chemical_potentials_against_the_elements_eV": {"C": 0.0, "Rh": 0.0}, "cells": [{"contact_face": "(110)", "contact_strains_percent": [-0.6, -6.3], "area_angstrom2": 38.0, "formula": "C132H12Rh36", "electron_barrier_eV": 4.69, "hole_barrier_eV": 0.61, "interface_energy_J_per_m2": 2.59, "k_mesh": [6, 4, 1], "largest_force_eV_per_angstrom": 0.131, "relaxation_settled": true, "thickest_mixed_layer_angstrom": 0.0, "contact_atoms": 36, "contact_atoms_over_3.6_angstrom_from_the_semiconductors": 28, "structure_from_the_learned_potential": {"lattice_angstrom": [[5.035, 0.0, 0.0], [0.0, 7.553, 0.0], [-2.435, -2.593, 36.245]], "species": ["Rh", "Rh", "Rh", "Rh", "Rh", "Rh", "Rh", "Rh", "Rh", "Rh", "Rh", "Rh", "H", "H", "H", "H", "H", "H", "C", "C", "C", "C", "C", "C", "C", "C", "C", "C", "C", "C", "C", "C", "C", "C", "C", "C", "C", "C", "C", "C", "C", "C", "C", "C", "C", "C", "C", "C", "C", "C", "C", "C", "C", "C", "C", "C", "C", "C", "C", "C", "C", "C", "C", "C", "C", "C", "C", "C", "C", "C", "C", "C", "C", "C", "C", "C", "C", "C", "C", "C", "C", "C", "C", "C", "C", "C", "C", "C", "C", "C", "C", "C", "C", "C", "C", "C", "C", "C", "C", "C", "C", "C", "C", "C", "C", "C", "C", "C", "C", "C", "C", "C", "C", "C", "C", "C", "C", "C", "C", "C", "C", "C", "C", "C", "C", "C", "C", "C", "C", "C", "C", "C", "C", "C", "C", "C", "C", "C", "C", "C", "C", "C", "C", "C", "C", "C", "C", "C", "C", "C", "H", "H", "H", "H", "H", "H", "Rh", "Rh", "Rh", "Rh", "Rh", "Rh", "Rh", "Rh", "Rh", "Rh", "Rh", "Rh", "Rh", "Rh", "Rh", "Rh", "Rh", "Rh", "Rh", "Rh", "Rh", "Rh", "Rh", "Rh"], "cartesian_positions_angstrom": [[3.651, 5.062, -14.945], [1.133, 5.062, -14.944], [3.651, 1.285, -14.941], [1.133, 1.285, -14.94], [4.91, 3.173, -13.561], [4.91, 6.949, -13.56], [2.393, 3.173, -13.558], [2.393, 6.949, -13.557], [1.133, 5.059, -12.28], [1.14, 1.283, -12.278], [3.65, 5.059, -12.279], [3.658, 1.283, -12.275], [1.247, 6.293, -9.837], [1.245, 3.783, -9.833], [3.794, 1.268, -9.84], [3.804, 6.304, -9.836], [1.239, 1.262, -9.836], [3.802, 3.783, -9.832], [0.812, 6.295, -8.829], [0.809, 3.783, -8.827], [4.229, 3.779, -8.823], [4.234, 6.302, -8.827], [0.805, 1.259, -8.821], [4.23, 1.262, -8.826], [3.874, 7.557, -8.017], [3.88, 5.042, -8.02], [1.168, -0.0, -8.016], [1.163, 2.522, -8.016], [1.167, 5.041, -8.014], [3.871, 2.517, -8.016], [2.519, 2.518, -7.208], [2.525, 5.038, -7.208], [2.521, 7.555, -7.208], [5.038, 0.002, -7.028], [5.038, 5.041, -7.026], [-0.001, 2.519, -7.025], [2.519, 1.262, -6.282], [2.521, 6.297, -6.279], [2.52, 3.78, -6.281], [5.034, 1.259, -6.177], [5.04, 6.298, -6.176], [5.037, 3.779, -6.178], [3.762, 1.257, -5.337], [1.275, 6.299, -5.338], [1.273, 1.26, -5.342], [1.274, 3.778, -5.339], [3.765, 3.778, -5.34], [3.769, 6.297, -5.34], [3.763, 0.0, -4.447], [1.274, 2.517, -4.451], [3.761, 2.519, -4.451], [1.273, 0.006, -4.449], [1.273, 5.038, -4.45], [3.763, 5.038, -4.451], [2.518, 0.0, -3.561], [2.518, 2.518, -3.561], [2.518, 5.036, -3.561], [0.0, 0.0, -3.561], [0.0, 2.518, -3.561], [0.0, 5.036, -3.561], [2.518, 1.259, -2.67], [2.518, 3.777, -2.67], [2.518, 6.294, -2.67], [0.0, 1.259, -2.67], [0.0, 3.777, -2.67], [5.036, 6.294, -2.67], [3.777, 6.294, -1.78], [3.777, 1.259, -1.78], [3.777, 3.777, -1.78], [1.259, 6.294, -1.78], [1.259, 1.259, -1.78], [1.259, 3.777, -1.78], [3.777, 7.553, -0.89], [3.777, 2.518, -0.89], [3.777, 5.036, -0.89], [1.259, 7.553, -0.89], [1.259, 2.518, -0.89], [1.259, 5.036, -0.89], [0.0, 5.036, 0.0], [0.0, 0.0, 0.0], [0.0, 2.518, 0.0], [2.518, 5.036, 0.0], [2.518, 0.0, 0.0], [2.518, 2.518, 0.0], [0.0, 6.294, 0.89], [0.0, 1.259, 0.89], [0.0, 3.777, 0.89], [2.518, 6.294, 0.89], [2.518, 1.259, 0.89], [2.518, 3.777, 0.89], [1.259, 3.777, 1.78], [1.259, 6.294, 1.78], [1.259, 1.259, 1.78], [3.777, 3.777, 1.78], [3.777, 6.294, 1.78], [3.777, 1.259, 1.78], [1.259, 5.036, 2.67], [1.259, 7.553, 2.67], [1.259, 2.518, 2.67], [3.777, 5.036, 2.67], [3.777, 7.553, 2.67], [3.777, 2.518, 2.67], [2.518, 2.518, 3.561], [2.518, 5.036, 3.561], [2.518, 0.0, 3.561], [5.036, 2.518, 3.561], [5.036, 5.036, 3.561], [5.036, 0.0, 3.561], [2.519, 1.26, 4.443], [2.517, 6.294, 4.445], [2.518, 3.776, 4.443], [0.001, 3.776, 4.453], [-0.0, 6.294, 4.455], [5.036, 1.259, 4.454], [3.762, 6.292, 5.341], [1.275, 1.256, 5.339], [3.762, 3.776, 5.339], [1.273, 6.293, 5.341], [1.274, 3.776, 5.339], [3.762, 1.256, 5.339], [1.273, 7.551, 6.232], [3.762, 2.517, 6.228], [1.273, 2.516, 6.228], [1.272, 5.033, 6.231], [3.763, 5.032, 6.232], [3.761, 7.553, 6.232], [5.034, 7.549, 7.07], [5.035, 2.516, 7.067], [5.035, 5.033, 7.07], [2.518, 7.546, 7.175], [2.517, 5.028, 7.171], [2.517, 2.512, 7.171], [5.034, 6.291, 7.917], [5.033, 1.256, 7.918], [5.036, 3.775, 7.92], [2.514, 6.286, 8.097], [2.515, 1.253, 8.099], [2.519, 3.771, 8.098], [1.161, 6.286, 8.907], [3.868, 6.292, 8.906], [3.868, 1.248, 8.909], [1.164, 3.771, 8.912], [3.872, 3.77, 8.912], [1.161, 1.253, 8.909], [4.223, 7.545, 9.723], [4.229, 2.506, 9.713], [0.802, 7.545, 9.714], [4.224, 5.033, 9.717], [0.805, 2.512, 9.72], [0.803, 5.031, 9.719], [3.788, 7.542, 10.73], [1.232, 7.545, 10.723], [3.792, 5.039, 10.726], [1.237, 5.032, 10.728], [1.239, 2.514, 10.737], [3.797, 2.502, 10.73], [3.739, 2.468, 13.141], [1.219, 6.243, 13.142], [3.736, 6.243, 13.141], [1.222, 2.468, 13.142], [2.476, 0.579, 14.423], [4.994, 0.579, 14.425], [2.476, 4.359, 14.424], [4.993, 4.358, 14.426], [3.734, 2.47, 15.801], [1.217, 2.47, 15.801], [1.217, 6.247, 15.807], [3.734, 6.247, 15.807], [2.476, 0.584, 17.206], [2.475, 4.356, 17.206], [4.993, 0.584, 17.207], [4.993, 4.356, 17.207], [1.216, 6.246, 18.549], [1.216, 2.469, 18.556], [3.734, 6.246, 18.549], [3.734, 2.469, 18.556], [4.993, 4.36, 19.902], [4.993, 0.579, 19.902], [2.475, 4.36, 19.901], [2.476, 0.579, 19.901]]}, "structure_relaxed_in_r2scan": {"lattice_angstrom": [[5.035, 0.0, 0.0], [0.0, 7.553, 0.0], [-2.469, -2.58, 35.955]], "species": ["Rh", "Rh", "Rh", "Rh", "Rh", "Rh", "Rh", "Rh", "Rh", "Rh", "Rh", "Rh", "H", "H", "H", "H", "H", "H", "C", "C", "C", "C", "C", "C", "C", "C", "C", "C", "C", "C", "C", "C", "C", "C", "C", "C", "C", "C", "C", "C", "C", "C", "C", "C", "C", "C", "C", "C", "C", "C", "C", "C", "C", "C", "C", "C", "C", "C", "C", "C", "C", "C", "C", "C", "C", "C", "C", "C", "C", "C", "C", "C", "C", "C", "C", "C", "C", "C", "C", "C", "C", "C", "C", "C", "C", "C", "C", "C", "C", "C", "C", "C", "C", "C", "C", "C", "C", "C", "C", "C", "C", "C", "C", "C", "C", "C", "C", "C", "C", "C", "C", "C", "C", "C", "C", "C", "C", "C", "C", "C", "C", "C", "C", "C", "C", "C", "C", "C", "C", "C", "C", "C", "C", "C", "C", "C", "C", "C", "C", "C", "C", "C", "C", "C", "C", "C", "C", "C", "C", "C", "H", "H", "H", "H", "H", "H", "Rh", "Rh", "Rh", "Rh", "Rh", "Rh", "Rh", "Rh", "Rh", "Rh", "Rh", "Rh", "Rh", "Rh", "Rh", "Rh", "Rh", "Rh", "Rh", "Rh", "Rh", "Rh", "Rh", "Rh"], "cartesian_positions_angstrom": [[3.699, 5.058, -14.8], [1.181, 5.058, -14.8], [3.699, 1.281, -14.794], [1.181, 1.281, -14.794], [4.958, 3.172, -13.415], [4.958, 6.944, -13.415], [2.44, 3.172, -13.412], [2.44, 6.944, -13.413], [1.183, 5.058, -12.131], [1.182, 1.281, -12.135], [3.7, 5.058, -12.131], [3.7, 1.281, -12.135], [1.233, 6.294, -9.845], [1.233, 3.776, -9.844], [3.794, 1.259, -9.846], [3.798, 6.294, -9.843], [1.24, 1.26, -9.844], [3.797, 3.775, -9.845], [0.808, 6.293, -8.83], [0.806, 3.778, -8.83], [4.224, 3.776, -8.831], [4.224, 6.294, -8.828], [0.807, 1.26, -8.827], [4.224, 1.259, -8.827], [3.863, 7.553, -8.022], [3.865, 5.034, -8.023], [1.169, -0.0, -8.024], [1.17, 2.519, -8.023], [1.169, 5.035, -8.023], [3.863, 2.518, -8.022], [2.517, 2.518, -7.213], [2.517, 5.037, -7.215], [2.516, 7.552, -7.214], [5.034, -0.001, -7.032], [5.034, 5.037, -7.031], [-0.001, 2.518, -7.031], [2.518, 1.258, -6.286], [2.517, 6.295, -6.284], [2.517, 3.778, -6.287], [5.035, 1.258, -6.181], [5.035, 6.295, -6.179], [5.035, 3.777, -6.181], [3.764, 1.259, -5.341], [1.27, 6.295, -5.34], [1.271, 1.258, -5.342], [1.271, 3.776, -5.342], [3.764, 3.776, -5.342], [3.764, 6.295, -5.34], [3.762, 0.0, -4.45], [1.272, 2.517, -4.452], [3.763, 2.518, -4.451], [1.273, 0.001, -4.451], [1.272, 5.035, -4.452], [3.763, 5.035, -4.451], [2.518, 0.0, -3.561], [2.518, 2.518, -3.561], [2.518, 5.036, -3.561], [0.0, 0.0, -3.561], [0.0, 2.518, -3.561], [0.0, 5.036, -3.561], [2.518, 1.259, -2.67], [2.518, 3.777, -2.67], [2.518, 6.294, -2.67], [0.0, 1.259, -2.67], [0.0, 3.777, -2.67], [5.036, 6.294, -2.67], [3.777, 6.294, -1.78], [3.777, 1.259, -1.78], [3.777, 3.777, -1.78], [1.259, 6.294, -1.78], [1.259, 1.259, -1.78], [1.259, 3.777, -1.78], [3.777, 7.553, -0.89], [3.777, 2.518, -0.89], [3.777, 5.036, -0.89], [1.259, 7.553, -0.89], [1.259, 2.518, -0.89], [1.259, 5.036, -0.89], [0.0, 5.036, 0.0], [0.0, 0.0, 0.0], [0.0, 2.518, 0.0], [2.518, 5.036, 0.0], [2.518, 0.0, 0.0], [2.518, 2.518, 0.0], [0.0, 6.294, 0.89], [0.0, 1.259, 0.89], [0.0, 3.777, 0.89], [2.518, 6.294, 0.89], [2.518, 1.259, 0.89], [2.518, 3.777, 0.89], [1.259, 3.777, 1.78], [1.259, 6.294, 1.78], [1.259, 1.259, 1.78], [3.777, 3.777, 1.78], [3.777, 6.294, 1.78], [3.777, 1.259, 1.78], [1.259, 5.036, 2.67], [1.259, 7.553, 2.67], [1.259, 2.518, 2.67], [3.777, 5.036, 2.67], [3.777, 7.553, 2.67], [3.777, 2.518, 2.67], [2.518, 2.518, 3.561], [2.518, 5.036, 3.561], [2.518, 0.0, 3.561], [5.036, 2.518, 3.561], [5.036, 5.036, 3.561], [5.036, 0.0, 3.561], [2.518, 1.259, 4.445], [2.517, 6.295, 4.446], [2.518, 3.777, 4.445], [-0.001, 3.777, 4.456], [-0.001, 6.294, 4.456], [5.034, 1.259, 4.456], [3.762, 6.295, 5.342], [1.273, 1.259, 5.34], [3.762, 3.775, 5.342], [1.272, 6.293, 5.342], [1.273, 3.776, 5.34], [3.762, 1.258, 5.342], [1.272, 7.553, 6.231], [3.762, 2.517, 6.234], [1.273, 2.518, 6.231], [1.272, 5.034, 6.232], [3.762, 5.035, 6.231], [3.762, 7.554, 6.233], [5.035, 7.554, 7.069], [5.036, 2.518, 7.069], [5.034, 5.035, 7.068], [2.516, 7.554, 7.178], [2.517, 5.036, 7.178], [2.516, 2.518, 7.178], [5.034, 6.294, 7.918], [5.036, 1.259, 7.921], [5.035, 3.777, 7.92], [2.516, 6.294, 8.105], [2.522, 1.26, 8.106], [2.517, 3.777, 8.106], [1.167, 6.295, 8.912], [3.864, 6.294, 8.911], [3.867, 1.257, 8.916], [1.169, 3.777, 8.914], [3.864, 3.781, 8.913], [1.173, 1.258, 8.912], [4.225, 7.549, 9.722], [4.227, 2.521, 9.715], [0.808, 7.554, 9.719], [4.229, 5.039, 9.721], [0.808, 2.516, 9.717], [0.811, 5.038, 9.722], [3.8, 7.55, 10.736], [1.233, 7.555, 10.734], [3.804, 5.038, 10.736], [1.236, 5.036, 10.736], [1.241, 2.516, 10.736], [3.797, 2.521, 10.735], [3.748, 2.478, 13.043], [1.23, 6.255, 13.039], [3.748, 6.255, 13.04], [1.23, 2.478, 13.043], [2.489, 0.587, 14.321], [5.006, 0.587, 14.323], [2.489, 4.369, 14.321], [5.006, 4.369, 14.324], [3.747, 2.478, 15.703], [1.23, 2.478, 15.703], [1.229, 6.254, 15.709], [3.747, 6.254, 15.709], [2.488, 0.59, 17.082], [2.488, 4.366, 17.082], [5.006, 0.59, 17.083], [5.006, 4.366, 17.083], [1.23, 6.255, 18.433], [1.23, 2.478, 18.433], [3.747, 6.255, 18.433], [3.747, 2.478, 18.433], [5.006, 4.367, 19.783], [5.006, 0.589, 19.783], [2.488, 4.367, 19.782], [2.488, 0.589, 19.782]]}}], "run_times": ["structure search with the learned potential PET-MAD, 2 runs (120 to 180 atoms): 1,049 to 1,402 s each on 16 vCPUs (AMD EPYC).", "r²SCAN relaxation in our DFT code (180 atoms): 291 s on 16 vCPUs (AMD EPYC).", "r²SCAN single point in our DFT code (180 atoms): 333 s on 16 vCPUs (AMD EPYC)."]}